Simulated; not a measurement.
{"formula": "InSe", "space_group": "C2/m", "property": "infrared spectrum", "method": {"name": "r²SCAN+rVV10, from the harmonic vibrations at Γ and the Born charges, with the response to a field in r²SCAN", "program": "dft", "known_error": "In our tests of r²SCAN on 200 measured infrared and Raman lines of 41 crystals, half of the frequencies were within 1.6% and nine in ten within 7%, soft ones worst, but no intensity was compared with a measurement."}, "notes": ["Only a few kinds of bond are examined in naming a mode's motion, so it may also stretch others.", "The lines are at their harmonic, transverse frequencies. Stability away from Γ wasn't calculated. Intensities are areas, averaged over directions and for a mole of the formula as it's written. A relative one has the largest as 100, and is null where symmetry forbids the line. Brackets give the direction of the field that is absorbed. Only the main shares of the kinetic energy are given.", "The remaining notes are on the crystal's structure and ground state.", "A crystal with this formula and space group has been made, but this one began from another, predicted structure, and needn't have the same arrangement of atoms.", "The gap in r²SCAN+rVV10 is typically 20 to 30% too narrow, by our tests."], "caution": "The crystal's structure or ground state is in some doubt; see the notes after the results.", "structure": {"cell": {"a": 11.366, "b": 4.035, "c": 6.113, "beta": 121.91}, "sites": [["In", "4i", 0.1393, 0, 0.0792], ["Se", "4i", 0.1883, 0, 0.6856]], "relaxed_in": "r²SCAN+rVV10", "starting_structure": "a calculated one from the Alexandria database"}, "values": {"infrared_active_lines": 3, "strongest_line_cm-1": 119, "its_intensity_km_per_mol": 188, "total_intensity_km_per_mol": 378, "highest_polar_longitudinal_frequency_cm-1": 211, "lines": [{"frequency_cm-1": 52, "symmetry": "Ag", "relative_intensity": null, "raman_active": true, "kinetic_energy": "In 85%"}, {"frequency_cm-1": 68, "symmetry": "Bg", "relative_intensity": null, "raman_active": true, "kinetic_energy": "In 69%, Se 31%"}, {"frequency_cm-1": 119, "symmetry": "Bu (⊥ b)", "relative_intensity": 100, "raman_active": false, "kinetic_energy": "Se 59%, In 41%", "motion": "stretches In–Se"}, {"frequency_cm-1": 133, "symmetry": "Ag", "relative_intensity": null, "raman_active": true, "kinetic_energy": "Se 68%, In 32%"}, {"frequency_cm-1": 164, "symmetry": "Ag", "relative_intensity": null, "raman_active": true, "kinetic_energy": "Se 89%"}, {"frequency_cm-1": 171, "symmetry": "Au (∥ b)", "relative_intensity": 65, "raman_active": false, "kinetic_energy": "Se 59%, In 41%", "motion": "stretches In–Se"}, {"frequency_cm-1": 173, "symmetry": "Bg", "relative_intensity": null, "raman_active": true, "kinetic_energy": "Se 69%, In 31%", "motion": "stretches In–Se"}, {"frequency_cm-1": 183, "symmetry": "Bu (⊥ b)", "relative_intensity": 36, "raman_active": false, "kinetic_energy": "Se 59%, In 41%", "motion": "stretches In–Se"}, {"frequency_cm-1": 227, "symmetry": "Ag", "relative_intensity": null, "raman_active": true, "kinetic_energy": "In 72%, Se 28%"}]}, "ground_state": {"method": "r²SCAN+rVV10", "program": "dft", "energy_above_hull_meV_per_atom": 36, "magnetic_order": "none"}, "notes_on_the_results": {"notes": ["By symmetry, the optical modes are 4Ag + 2Bg, seen in Raman spectra alone; and Au + 2Bu, seen in infrared spectra alone.", "The Born charges, as means over directions and each element's atoms, are 2.41 for In and −2.41 for Se. A line's dipole needn't follow from the mean Born charges, since their principal values run from 1.80 to 3.00 for In and from −3.00 to −1.80 for Se.", "The remaining notes are on the crystal's structure and ground state.", "The crystal lies 36 meV per atom above another structure of this formula, one from the Materials Project in space group R3m."]}, "run_times": {"this_property": ["r²SCAN+rVV10 finite-difference Γ-point phonons with their ground state (4 atoms, 135 k-points): 28 s on 16 vCPUs (Intel Xeon).", "r²SCAN DFPT permittivity and Born charges with their ground state (4 atoms, 135 k-points, 1,512-point k-mesh for the density and further k-points of its own for the field's response): 53 s on 16 vCPUs (AMD EPYC).", "Together these used 22 vCPU-minutes."]}}